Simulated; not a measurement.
{"formula": "Ga2Te3", "space_group": "Cc", "property": "point defect", "of": {"defect": "Te on Ga's site", "site": ["Ga", "4a", 0.0283, 0.2497, 0.5032]}, "method": {"name": "HSE06 supercell at one k-point, with the atoms held where r²SCAN+rVV10 left them after a search in PBEsol, and corrected for its size", "program": "VASP 6.6.1, with our DFT code for the band gap and the permittivities, and pydefect 0.10.1 for the correction", "known_error": "This sort of defect wasn't checked systematically, but donors' levels deeper than 0.1 eV were 0.3 eV from measured ones on average, and anion vacancies' 0.5 eV."}, "notes": ["Charges from +3 to −3 were calculated, in a supercell of 50 atoms whose images lie 11.7 Å apart. There, at one mean-value k-point, away from Γ, VASP relaxed 30 defect structures with PBEsol, and then, with r²SCAN+rVV10, the best at each charge that the defect held. A relaxation stops, often at its first step in the second functional, once it is predicted to gain under 4 meV more in the first or 8 meV in the second, and that gain is counted. One that runs out of steps may have up to 50 meV left. The size correction (after Kumagai and Oba) uses a static permittivity of 12.0 to 15.3 by axis. Of two sites it is on the one that is lowest at a charge of +3, by 0.66 eV in PBEsol. Its other charges were started only there, and on another site its levels may differ.", "Only the nearest neighbours are listed, so longer bonds may be left out.", "The remaining notes are on the crystal's structure and ground state.", "Without spin–orbit coupling, a narrow gap in r²SCAN+rVV10 of a compound of Sb, Te, Hg or Tl can be too wide as well as too narrow.", "With spin–orbit coupling a gap in r²SCAN+rVV10 is usually too narrow, so it needn't be nearer the real one than the gap without."], "caution": "Some of these results are doubtful; see the notes after them.", "structure": {"cell": {"a": 7.231, "b": 12.634, "c": 7.21, "beta": 108.83}, "sites": [["Ga", "4a", 0, 0.0866, 0], ["Ga", "4a", 0.0283, 0.2497, 0.5032], ["Te", "4a", 0.1275, 0.4176, 0.3581], ["Te", "4a", 0.1384, 0.2637, 0.8915], ["Te", "4a", 0.1697, 0.0772, 0.3873]], "relaxed_in": "r²SCAN+rVV10", "starting_structure": "a calculated one from the Materials Project"}, "values": {"host_band_gap_eV": 1.35, "stable_charges": [1, 0, -1, -3], "further_charges_may_be_stable": true, "transition_levels": [{"charges": "+1/0", "above_valence_band_eV": 0.32, "below_conduction_band_eV": 1.03}, {"charges": "0/-1", "above_valence_band_eV": 0.39, "below_conduction_band_eV": 0.96}, {"charges": "-1/-3", "above_valence_band_eV": 1.32, "below_conduction_band_eV": 0.03}]}, "ground_state": {"method": "r²SCAN+rVV10", "program": "our DFT code", "energy_above_hull_meV_per_atom": 0, "magnetic_order": "none"}, "notes_on_the_results": {"notes": ["VASP then ran HSE06 on eight of the defect's structures and on the perfect cell, with the atoms held. Those are the states that were stable in r²SCAN or might become so, and the hybrid hasn't tested any other charge. The valence-band top is the perfect cell's highest level, moved by r²SCAN's step from its k-point to the true top, and the gap of 1.3 eV is HSE06's by our DFT code. These values leave out spin–orbit coupling, which narrows the ground state's gap by 0.16 eV.", "A charge of +2 or +3 isn't counted, since its last carriers may belong to the host, and stay near the defect only in so small a cell. But it may be a real state of the defect.", "As the Fermi level rises through the gap, the defect's charge seems to go from +3 to +2, then +1, then 0, then −1, then −3. (+3/+2) isn't settled, and came out 0.03 eV above the valence-band top and 1.32 eV below the conduction-band bottom. (+2/+1) isn't settled, and came out 0.13 eV above the valence-band top and 1.22 eV below the conduction-band bottom. (+1/0) lies 0.32 eV above the valence-band top and 1.03 eV below the conduction-band bottom. (0/−1) lies 0.39 eV above the valence-band top and 0.96 eV below the conduction-band bottom. (−1/−3) lies 1.32 eV above the valence-band top and 0.03 eV below the conduction-band bottom. It takes more than one electron at once, but there the charge −2 lies 0.02 eV higher, so near that a negative U isn't shown.", "Counting from the valence-band top, the study from r²SCAN+rVV10's energies, in the same gap, has (+1/0) at 0.29 eV; (0/−1) at 0.42 eV; (−1/−2) at 1.23 eV; (−2/−3) at 1.24 eV.", "At a charge of +3, it has 4 Te at 2.85 to 3.22 Å, where Ga had 4 Te at 2.57 to 2.68 Å, and 2 Te atoms have moved 0.5 to 0.7 Å off their sites, and two Te have formed a bond of 2.95 Å. At a charge of +2, with one unpaired electron and 61% of the atoms' spin on three Te, it has 4 Te at 2.91 to 3.09 Å, where Ga had 4 Te at 2.57 to 2.68 Å, and two Te have formed a bond of 3.09 Å. At a charge of +1, it has 4 Te at 2.85 to 3.18 Å, where Ga had 4 Te at 2.57 to 2.68 Å, and lies 0.3 Å off the site, and two Te have formed a bond of 3.13 Å. At a charge of 0, with one unpaired electron and 82% of the atoms' spin on two Te, it has 3 Te at 2.80 to 3.05 Å, where Ga had 4 Te at 2.57 to 2.68 Å (of which 1 Te is now 3.45 Å away), and lies 0.7 Å off the site. At a charge of −1, it has 3 Te at 2.79 to 3.07 Å, where Ga had 4 Te at 2.57 to 2.68 Å (of which 1 Te is now 3.73 Å away), and lies 0.9 Å off the site.", "That near the valence-band top, and at so high a charge, (+3/+2) and (+2/+1) may not lie in the gap at all, given the error of the correction for the cell's size. That near the conduction-band bottom, and at so high a charge, (−1/−3) may not lie in the gap at all, given the error of the correction for the cell's size.", "The charge 0 is stable by only 0.04 eV, which is within this method's error, so it may not be stable at all."]}, "run_times": {"this_property": ["Our DFT code, r²SCAN single point, 2 runs (10 atoms): 14 s (36 k-points) and 27 s (5×5×5 k-mesh) on 4 vCPUs (AMD EPYC).", "Our DFT code, r²SCAN single point with band energies (10 atoms, 36 k-points, bands at 79 k-points): 18 s on 16 vCPUs (AMD EPYC).", "Our DFT code, r²SCAN single point with band energies, 3 runs (10 atoms): from 18 s (4×4×4 k-mesh, bands at 4 k-points) to 26 s (36 k-points, bands at 46 k-points) on 4 vCPUs (AMD EPYC), summing to 68 s.", "Our DFT code, HSE06 single point with band energies (10 atoms, 60 k-points, bands at 5 k-points): 5.0 min on 16 vCPUs (AMD EPYC).", "Our DFT code, r²SCAN DFPT Γ-point phonons, permittivity and Born charges with their ground state (10 atoms, 80 k-points, 6×6×6 k-mesh for the density and further k-points of its own for the field's response): 3.9 min on 16 vCPUs (AMD EPYC).", "pydefect, finite-size charge corrections, 43 runs: 2 to 4 s each on 4 vCPUs, summing to 1.9 min.", "Its runs, timed or not, include those on the perfect crystal, and the semilocal search for the defect's structures."]}}